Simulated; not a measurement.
{"formula": "C13H9N3O5", "space_group": "P2_1", "property": "relaxed structure and formation energy", "method": {"name": "r²SCAN+rVV10", "program": "dft", "known_error": "On molecular and organic crystals with hydrogen in our tests, none with a Hubbard U, it put 14 formation energies 0.1 eV per atom below their measured enthalpies, and made volumes 5% too small, on average. Its competing phases and elements may have used any of our builds. Put on one zero, their energies agreed within 0.13 meV per atom in nine of ten, but about one magnetic run in fifty ended in another state."}, "notes": ["The hull is built from a list of measured and predicted phases of these elements, in the same method. Most of those were relaxed by a learned potential and then loosely by DFT, which in a few left the potential's cell as it was.", "The formation energy leaves out zero-point energy, which matters with so much hydrogen, and in our tests those of compounds rich in N–H bonds lay 0.06 to 0.19 eV per atom below their measured enthalpies.", "The cohesive energy is relative to free atoms, and not to free molecules.", "An organic compound can lie far above the hull and still keep, since its bonds change only over high barriers.", "The groups are judged by their atoms' distances, and leave out bonds to metals.", "A label such as C1 counts that element's sites, in the structure's order.", "The formation energy is relative to graphite, H₂ molecules, O₂ molecules and N₂ molecules.", "Our list of phases has no other structure of this formula, so none was compared.", "In a crystal of molecules, the gap in r²SCAN+rVV10 was typically 35 to 45% narrower than by G₀W₀ in our tests."], "structure": {"cell": {"a": 3.709, "b": 21.18, "c": 7.24, "beta": 89.81}, "sites": [["C", "2a", -0.0033, 0, 0.4594], ["C", "2a", 0.062, 0.9655, 0.7756], ["C", "2a", 0.112, 0.5203, 0.1631], ["C", "2a", 0.1157, 0.9557, 0.5866], ["C", "2a", 0.1784, 0.5534, 0.4753], ["C", "2a", 0.2075, 0.9229, 0.9222], ["C", "2a", 0.237, 0.5644, 0.2885], ["C", "2a", 0.228, 0.2163, 0.8261], ["C", "2a", 0.2862, 0.2752, 0.748], ["C", "2a", 0.3386, 0.2074, 0.007], ["C", "2a", 0.4429, 0.8153, 0.9779], ["C", "2a", 0.4476, 0.3252, 0.84], ["C", "2a", 0.4988, 0.7561, 0.8959], ["H", "2a", 0.041, 0.9932, 0.3129], ["H", "2a", 0.1482, 0.5276, 0.0164], ["H", "2a", 0.1013, 0.1794, 0.7461], ["H", "2a", 0.1998, 0.8483, 0.7433], ["H", "2a", 0.2618, 0.9149, 0.5363], ["H", "2a", 0.299, 0.1624, 0.075], ["H", "2a", 0.3774, 0.6064, 0.2436], ["H", "2a", 0.4104, 0.748, 0.7556], ["H", "2a", 0.4809, 0.3703, 0.7738], ["O", "2a", 0.0403, 0.747, 0.5087], ["O", "2a", 0.2008, 0.5957, 0.7691], ["O", "2a", 0.2652, 0.3338, 0.478], ["O", "2a", 0.261, 0.9431, 0.0785], ["O", "2a", 0.5164, 0.6408, 0.5545], ["N", "2a", 0.1637, 0.2858, 0.5602], ["N", "2a", 0.2819, 0.8623, 0.8704], ["N", "2a", 0.3072, 0.6001, 0.609]], "relaxed_in": "r²SCAN+rVV10", "before_relaxation": {"source": "a measured one from the Crystallography Open Database", "space_group": "P2_1", "cell": {"a": 3.888, "b": 21.686, "c": 7.392, "beta": 90.29}, "sites": [["C", "2a", 0.0099, 0, 0.4631], ["C", "2a", 0.0757, 0.9662, 0.7761], ["C", "2a", 0.0935, 0.5197, 0.164], ["C", "2a", 0.1291, 0.9567, 0.5889], ["C", "2a", 0.1598, 0.5521, 0.473], ["C", "2a", 0.2131, 0.9233, 0.9221], ["C", "2a", 0.2167, 0.5631, 0.2891], ["C", "2a", 0.2448, 0.2185, 0.8291], ["C", "2a", 0.293, 0.2768, 0.7543], ["C", "2a", 0.3618, 0.21, 0.0069], ["C", "2a", 0.4407, 0.8163, 0.9776], ["C", "2a", 0.4449, 0.3262, 0.8439], ["C", "2a", 0.483, 0.7578, 0.8981], ["H", "2a", 0.0439, 0.994, 0.3372], ["H", "2a", 0.1246, 0.5264, 0.0382], ["H", "2a", 0.1378, 0.1862, 0.7629], ["H", "2a", 0.2336, 0.8537, 0.7585], ["H", "2a", 0.2462, 0.9208, 0.5487], ["H", "2a", 0.3346, 0.1709, 0.0632], ["H", "2a", 0.3353, 0.599, 0.2501], ["H", "2a", 0.4045, 0.751, 0.7778], ["H", "2a", 0.4705, 0.3652, 0.7867], ["O", "2a", 0.0281, 0.7486, 0.5016], ["O", "2a", 0.1988, 0.5932, 0.7656], ["O", "2a", 0.2576, 0.3346, 0.4855], ["O", "2a", 0.2597, 0.9426, 0.0776], ["O", "2a", 0.4859, 0.6392, 0.5522], ["N", "2a", 0.1653, 0.2872, 0.566], ["N", "2a", 0.2873, 0.8637, 0.8706], ["N", "2a", 0.2921, 0.5983, 0.6062]]}}, "values": {"formation_energy_eV_per_atom": -0.129, "energy_above_hull_meV_per_atom": 422, "cohesive_energy_eV_per_atom": 5.13, "band_gap_eV": 2.19, "gap_is_direct": false, "least_direct_gap_eV": 2.26, "density_g_per_cm3": 1.68, "volume_Å3_per_atom": 9.48, "magnetic_order": "none", "covalent_groups_of_non_metals_per_formula_unit": {"C13H9N3O5": 1}, "dimensions_of_bonding": 0, "is_polar": true, "nearest_neighbours_Å": {"H–N": 1.01, "C–H": 1.08, "O–N": 1.22, "C–O": 1.23, "C–C": 1.38}, "neighbours": {"C1, C3, C4, C7, C8, C10, C12 and C13": "1 H at 1.08 Å and 2 C at 1.38 to 1.40 Å (C–C–C 117 to 121°)", "C2": "3 C (2 at 1.40 and 1 at 1.50 Å)", "C5, C9 and C11": "2 C at 1.39 to 1.40 Å and 1 N at 1.40 to 1.46 Å", "C6": "1 O at 1.23 Å, 1 N at 1.37 Å and 1 C at 1.50 Å", "H1, H2, H3, H5, H6, H7, H8 and H9": "1 C at 1.08 Å", "H4": "1 N at 1.01 Å, facing 1 O at 2.38 Å (N–H···O 150°)", "O1, O2, O3 and O5": "1 N at 1.22 to 1.24 Å", "O4": "1 C at 1.23 Å", "N1 and N3": "2 O at 1.22 to 1.24 Å (123 to 124° apart) and 1 C at 1.45 to 1.46 Å", "N2": "1 H at 1.01 Å and 2 C at 1.37 and 1.40 Å (C–N–C 127°)"}, "lowest_mixture_of_other_formulas": [{"formula": "NH4HCO3", "space_group": "Pccn", "share_of_atoms": 0.5, "formation_energy_eV_per_atom": -0.965, "structure_is_from": "the Materials Project"}, {"formula": "C", "share_of_atoms": 0.375}, {"formula": "NH4CH2O2N", "space_group": "Ibam", "share_of_atoms": 0.092, "formation_energy_eV_per_atom": -0.731, "structure_is_from": "the Materials Project"}, {"formula": "N2", "space_group": "P4_2/mnm", "share_of_atoms": 0.033, "formation_energy_eV_per_atom": -0.047, "structure_is_from": "the Materials Project"}], "energy_above_that_mixture_meV_per_atom": 422}, "measured": ["Measured at 200 K: a = 3.888 Å, b = 21.686 Å, c = 7.392 Å and β = 90.29° (Johnston and Taylor, Acta Crystallographica E, 2011; COD 2232130). The relaxed volume is 8.7% smaller. In the measured cell, the relaxed fractional coordinates put every atom but H within 0.13 Å of its measured place, and every H within 0.25 Å. A measured place of H is often rough, above all where it was found with X-rays, which hardly see H and put it too near the atom that it is bonded to."], "notes_on_the_results": {"notes": ["DFT reaches this structure both by itself and after a learned potential has taken the relaxation's first steps. No distortion of lower symmetry was looked for, except any that an order of spins or orbitals brings, so the crystal may be unstable against one.", "Its volume ends 9% smaller than in the measured structure from which it began. The calculation leaves out thermal and zero-point expansion.", "The strongest bonds, judged by their lengths, form separate C₁₃H₉O₅N₃ groups, and the shortest contact between those is H–O at 2.16 Å. Between atoms other than H it is O–O at 2.88 Å.", "No moments survive from a start with parallel spins.", "The band gap is indirect, from the zone-boundary point k = (0.5, 0, 0) to Γ. The least direct gap lies at the zone-boundary point k = (0.5, 0, 0). Here k is in the reciprocal axes of the conventional cell."]}, "run_times": {"relaxation_and_ground_state": ["The learned potential PET-MAD, first guess at the structure, which DFT may not use (60 atoms): 2.0 min on 4 vCPUs (AMD EPYC).", "r²SCAN+rVV10 single point, 2 runs (60 atoms, 18 k-points, spin-polarised): 19 to 20 s each on 16 vCPUs (AMD EPYC).", "r²SCAN+rVV10 relaxation, 5 runs (60 atoms): from 12 s (18 k-points, 2 steps) to 72 s (72 k-points, 2 steps) on 16 vCPUs, summing to 2.7 min.", "r²SCAN+rVV10 single point with band energies, 3 runs (60 atoms, 18 k-points): from 9 s (bands at 10 k-points) to 20 s (bands at 59 k-points) on 16 vCPUs (AMD EPYC), summing to 44 s.", "Together these used 73 vCPU-minutes."]}}